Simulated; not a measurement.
{"formula": "Mg2MoO4(SeO3)", "space_group": "P2_1", "property": "electric field gradients and quadrupole couplings", "method": {"name": "r²SCAN", "program": "dft", "known_error": "In our tests on 74 crystals, 83 quadrupole couplings of various elements lay typically 10% from the measured ones, and within 25% four times in five, though small ones can be far off."}, "notes": ["The gradients are for atoms at rest. Vzz is the tensor's principal value of largest size. A coupling is the size of eQVzz/h, for the isotope's tabulated quadrupole moment Q (Stone, IAEA, INDC(NDS)-0833, 2021). A site's number counts its element's sites in the structure's order.", "The remaining notes are on the crystal's structure and ground state.", "In a wide-gap oxide of Ti, V, Nb, Ta, Mo or W, the gap in r²SCAN is typically 0 to 15% below the measured edge of absorption, by our tests."], "caution": "Some of these results are doubtful; see the notes after them.", "values": {"sites": {"Mg1": {"Vzz_1e21_V_per_m2": 1.09, "asymmetry": 0.41, "Vzz_axis": "at 89° to its shortest bond (to O)", "isotope": "25Mg", "quadrupole_coupling_size_MHz": 5.24, "highest_NQR_line_MHz": 1.53}, "Mg2": {"Vzz_1e21_V_per_m2": -0.78, "asymmetry": 0.82, "Vzz_axis": "towards a neighbouring O", "isotope": "25Mg", "quadrupole_coupling_size_MHz": 3.73, "highest_NQR_line_MHz": 1.02}, "Mo": {"Vzz_1e21_V_per_m2": -3.64, "asymmetry": 0.87, "isotope": "95Mo", "quadrupole_coupling_size_MHz": 1.94, "highest_NQR_line_MHz": 0.523}, "Se": {"Vzz_1e21_V_per_m2": -36.5, "asymmetry": 0.05}, "O1": {"Vzz_1e21_V_per_m2": 13.8, "asymmetry": 0.26, "isotope": "17O", "quadrupole_coupling_size_MHz": 8.55, "highest_NQR_line_MHz": 2.53}, "O2": {"Vzz_1e21_V_per_m2": 13.5, "asymmetry": 0.31, "isotope": "17O", "quadrupole_coupling_size_MHz": 8.36, "highest_NQR_line_MHz": 2.46}, "O3": {"Vzz_1e21_V_per_m2": 2.43, "asymmetry": 0.5, "isotope": "17O", "quadrupole_coupling_size_MHz": 1.5, "highest_NQR_line_MHz": 0.432}, "O4": {"Vzz_1e21_V_per_m2": 2.12, "asymmetry": 0.84, "isotope": "17O", "quadrupole_coupling_size_MHz": 1.31, "highest_NQR_line_MHz": 0.357}, "O5": {"Vzz_1e21_V_per_m2": 13.5, "asymmetry": 0.1, "isotope": "17O", "quadrupole_coupling_size_MHz": 8.34, "highest_NQR_line_MHz": 2.5}, "O6": {"Vzz_1e21_V_per_m2": 2.86, "asymmetry": 0.5, "isotope": "17O", "quadrupole_coupling_size_MHz": 1.77, "highest_NQR_line_MHz": 0.509}, "O7": {"Vzz_1e21_V_per_m2": 2.17, "asymmetry": 0.68, "isotope": "17O", "quadrupole_coupling_size_MHz": 1.35, "highest_NQR_line_MHz": 0.375}}}, "structure": {"cell": {"a": 5.259, "b": 8.415, "c": 6.943, "beta": 97.98}, "sites": [["Mg", "2a", 0.0386, 0, 0.2677], ["Mg", "2a", 0.4356, 0.8242, 0.0109], ["Mo", "2a", 0.4168, 0.3283, 0.4861], ["Se", "2a", 0.0391, 0.1293, 0.8781], ["O", "2a", 0.1604, 0.6592, 0.949], ["O", "2a", 0.1888, 0.3107, 0.8736], ["O", "2a", 0.1999, 0.4781, 0.5301], ["O", "2a", 0.254, 0.1461, 0.4573], ["O", "2a", 0.2651, 0.0346, 0.0375], ["O", "2a", 0.3276, 0.8202, 0.3106], ["O", "2a", 0.4693, 0.8696, 0.7339]], "relaxed_in": "r²SCAN", "starting_structure": "a guess, made by putting other elements into another crystal's structure, and relaxing or resizing it with learned potentials"}, "ground_state": {"method": "r²SCAN", "program": "dft", "energy_above_hull_meV_per_atom": 5, "magnetic_order": "none"}, "notes_on_the_results": {"notes": ["Where the asymmetry is near 1, Vzz's sign and axis say little."]}, "run_times": {"this_property": ["r²SCAN single point with electric field gradients (22 atoms, 126 k-points): 15 s on 16 vCPUs (AMD EPYC)."]}}